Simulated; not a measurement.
{"material": "amorphous SiO₂/largely crystalline HfO₂ with an oxide layer of 50% Mo and 50% Tm", "family": "dipole layers between amorphous silica and largely crystalline hafnia", "design": {"dopant": "Mo", "codopant": "Tm", "share": 50}, "added_cations_1e14_per_cm2": {"Mo": 3.63, "Tm": 3.63}, "method": "Learned potentials made this structure. NEP89 quenched the two films, and PET-MAD relaxed them, and then, with every mass set to 25 u, melted the middle of the stack at 5000 K, held it at 3200 K for 4.5 ps, cooled it to 1400 K in 9 ps and then to 100 K, and relaxed it. r²SCAN in our DFT code at 500 eV (PAW, Γ point, dipole correction) then relaxed it for up to 12 steps, towards 0.12 eV/Å. Atoms tagged 0 stayed where the potentials put them, and those tagged 2 moved as one body. The undoped stacks' and crystalline oxides' values were calculated beforehand in our DFT code, with the same PAW files. A threshold shift is the vacuum step of a blank, which is the same stack with a layer of HfO₂, less this stack's. The learned potential is poor for open 4f shells, so it melted Lu in place of Tm, and only the DFT relaxation tells the two apart. There Tm is trivalent, with its 4f electrons held in the core, so their levels are left out of the gap.", "check_against_measurements": "This method missed its check: for six elements, differences between mean shifts were 0.32 V off, where 0.25 was allowed and predicting no change gives 0.44. That supports a large change's direction, and not its size. The other quantities are unchecked. No measured shift was compared for Mo. No measured shift was compared for Tm.", "limits": "There is no silicon channel, gate metal or fixed charge, and the layer was put at the interface by hand. The potentials have no explicit long-range electrostatics. PET-MAD's energies favour large dipoles more than r²SCAN's do, so it probably exaggerates differences between layers. The slab's free faces can set its gap. The melt's height is fixed by an assumed volume for each oxide, which the added thickness mostly repeats.", "note": "This is one small glass. Its step scatters from glass to glass by 0.6 to 1.2 V, depending on the layer, so only the mean of many is a prediction. A state's shares are as our DFT code divides it among the atoms, and another division would give other shares.", "caution": "Some of these results are doubtful; see the notes after them.", "zero_of_the_shifts": "The blank only adds HfO₂ to HfO₂, which should shift nothing, yet its vacuum step lies 0.26 ± 0.05 V from that of the stack with no layer, for an unknown cause. So the zero of these shifts is unsure by about that much, and those from the blank were mostly more negative than the measured ones. This layer's mean shift is negative from the blank and positive from the stack with no layer, so the calculation doesn't show which way it moves a threshold.", "threshold_shift_of_all_cells_V": {"mean": -0.023, "standard_error": 0.073, "cells": 126, "mean_from_the_stack_with_no_layer": 0.239}, "r2SCAN": {"vacuum_step_hafnia_less_silica_eV": -1.328, "slab_gap_eV": 2.242, "highest_filled_state_shares": {"Si": 0.0, "O": 0.94, "Hf": 0.05, "Tm": 0.0, "Mo": 0.0}, "lowest_empty_state_shares": {"Si": 0.0, "O": 0.35, "Hf": 0.03, "Tm": 0.02, "Mo": 0.59}, "threshold_shift_V": -0.298, "largest_force_left_eV_per_angstrom": 0.066, "dopants": {"Mo": {"effective_coordination_number": 4.08, "oxygen_bond_angstrom": 1.793, "share_of_its_oxygens_on_Si": 0.06, "share_of_its_oxygens_on_Hf": 0.44}, "Tm": {"effective_coordination_number": 5.79, "oxygen_bond_angstrom": 2.23, "share_of_its_oxygens_on_Si": 0.32, "share_of_its_oxygens_on_Hf": 0.5}}, "Si_O_Si_bridges": 45, "oxygens_on_one_Si": 6, "O_O_bonds": 0}, "structure_from_the_learned_potentials": {"cell_angstrom": [10.5, 10.5, 30.0], "elements": "Si Si O O Si O O Si O Si Si Si O O O O Si Si O O O O Si O O O O O Si O Si O O O O O Si O Si O Si O O O O O O O O O Si O Si Si Si Si O Si O O O O O Si Si O O O O O O Si O O O O O O Hf O O O O O Hf O O Hf O Hf O O Hf O O O Hf Hf O Hf Hf O O Hf O O O O Hf Hf O Hf Hf Hf O O O O Hf O O O O O O O Hf O Hf Hf O O Hf O O O O Hf Hf Hf O Hf O O Tm O Mo Mo O O O O O Mo O Mo Tm O O O O O O O Tm O O O O Tm", "tags": "10011110111001011101001010100101101010011100011111101000111000010011101011221221211222222111112112122221121222212121111222111111212221212121112211111111111111111111111111", "positions_angstrom": [[7.141, 4.342, 13.022], [10.06, 7.42, 6.306], [2.42, 7.739, 7.444], [3.751, 7.959, 9.681], [6.246, 5.497, 15.721], [0.638, 3.505, 9.43], [6.243, 5.671, 10.006], [6.4, 3.985, 6.852], [5.464, 10.123, 10.464], [2.485, 1.532, 12.024], [8.277, 2.355, 11.376], [7.18, 6.887, 6.0], [9.618, 8.591, 7.358], [4.066, 1.061, 12.17], [2.889, 2.609, 8.368], [0.641, 9.282, 9.803], [0.534, 3.464, 11.041], [7.538, 4.812, 9.533], [6.654, 5.325, 5.91], [0.065, 4.902, 11.614], [2.307, 5.9, 5.649], [6.117, 7.909, 5.269], [5.056, 5.171, 10.99], [0.992, 3.598, 6.842], [4.129, 4.246, 10.036], [8.722, 7.001, 5.44], [9.692, 7.48, 11.391], [6.251, 1.048, 8.416], [8.091, 9.01, 7.722], [5.694, 4.402, 12.258], [3.432, 8.661, 8.294], [1.996, 0.753, 10.668], [1.94, 1.255, 13.563], [0.709, 1.144, 8.29], [7.666, 3.456, 10.383], [4.889, 4.062, 7.422], [9.319, 5.918, 11.356], [2.571, 5.163, 8.123], [4.986, 8.916, 5.894], [1.729, 7.333, 11.247], [1.507, 0.069, 9.268], [0.598, 9.366, 12.498], [0.806, 8.001, 5.402], [0.138, 6.085, 7.067], [6.625, 2.439, 6.271], [0.245, 9.521, 18.462], [7.64, 0.973, 10.86], [8.114, 5.515, 12.398], [9.897, 2.332, 11.38], [8.835, 5.703, 9.816], [3.293, 7.626, 11.163], [2.778, 10.134, 8.287], [0.492, 8.433, 11.224], [1.266, 2.675, 8.177], [3.678, 4.028, 8.488], [6.469, 0.862, 6.791], [4.225, 6.408, 11.664], [4.833, 10.116, 11.95], [4.75, 6.042, 15.226], [7.447, 4.266, 8.052], [7.717, 10.283, 6.735], [4.834, 8.659, 7.5], [3.55, 8.438, 5.207], [6.782, 0.195, 9.722], [1.484, 5.181, 6.897], [7.299, 7.582, 7.485], [1.964, 3.054, 11.728], [7.765, 9.504, 9.22], [7.793, 2.862, 12.839], [5.354, 0.035, 5.866], [3.537, 9.026, 12.015], [2.321, 7.546, 5.83], [3.638, 1.854, 16.068], [8.035, 9.273, 18.891], [3.661, 4.406, 24.742], [6.106, 7.901, 24.789], [7.692, 0.807, 21.084], [6.426, 6.149, 22.977], [7.543, 0.901, 23.257], [8.008, 6.41, 19.181], [3.705, 6.146, 22.781], [5.264, 3.008, 19.379], [2.442, 7.857, 21.142], [8.96, 9.648, 22.78], [7.543, 4.4, 23.263], [8.914, 7.901, 24.738], [3.66, 0.902, 24.732], [2.294, 7.898, 23.259], [6.101, 0.896, 24.782], [1.384, 4.602, 18.97], [0.52, 4.234, 17.17], [10.179, 0.892, 20.439], [9.16, 9.7, 20.568], [4.925, 7.968, 21.03], [8.907, 0.903, 24.734], [3.967, 9.943, 15.071], [1.426, 7.949, 19.378], [10.208, 6.149, 24.366], [10.363, 8.071, 20.712], [2.294, 4.4, 23.263], [4.959, 9.647, 24.361], [6.425, 2.651, 22.975], [1.18, 9.65, 22.979], [4.36, 3.152, 17.484], [2.06, 4.719, 14.135], [6.105, 4.396, 24.793], [5.595, 9.754, 19.405], [8.953, 2.654, 22.781], [4.956, 6.147, 24.369], [2.291, 0.901, 23.261], [3.704, 2.657, 22.782], [9.275, 6.2, 20.617], [7.546, 7.898, 23.262], [3.562, 2.509, 20.671], [1.175, 6.148, 22.972], [1.034, 9.292, 15.704], [8.92, 10.18, 16.394], [7.865, 7.909, 21.201], [9.168, 2.564, 20.671], [8.912, 4.406, 24.739], [3.707, 9.646, 22.776], [1.174, 2.649, 22.972], [2.505, 0.898, 21.12], [4.971, 1.073, 20.904], [5.671, 1.4, 17.426], [2.75, 4.415, 21.064], [6.44, 7.81, 19.691], [6.854, 4.516, 14.592], [10.206, 9.648, 24.368], [3.84, 6.249, 20.72], [0.856, 7.897, 24.789], [0.85, 0.901, 24.79], [4.956, 2.649, 24.368], [1.543, 6.517, 16.272], [0.854, 4.397, 24.789], [7.975, 4.449, 21.072], [3.663, 7.9, 24.731], [3.91, 9.727, 20.62], [10.205, 2.65, 24.366], [7.697, 8.415, 16.966], [5.52, 5.817, 19.841], [6.382, 1.114, 19.488], [6.43, 9.648, 22.969], [8.953, 6.151, 22.78], [1.868, 2.77, 15.339], [7.936, 2.504, 19.098], [9.845, 5.632, 16.525], [5.219, 0.624, 15.736], [5.803, 9.483, 13.039], [2.842, 9.295, 19.024], [3.113, 4.369, 16.416], [5.809, 4.561, 17.026], [2.66, 6.23, 19.058], [0.111, 10.252, 16.832], [6.371, 9.654, 15.909], [2.771, 5.904, 15.205], [7.009, 4.53, 18.952], [8.308, 4.933, 17.0], [10.473, 4.094, 20.291], [9.465, 7.428, 16.727], [2.748, 2.994, 18.776], [3.059, 7.5, 14.279], [5.9, 1.566, 14.545], [0.679, 1.418, 16.589], [5.271, 8.176, 14.601], [6.11, 7.636, 17.757], [6.986, 6.963, 15.488], [0.152, 6.269, 18.957], [9.901, 5.364, 14.86], [2.093, 9.513, 13.872]]}, "structure_after_r2SCAN": {"cell_angstrom": [10.5, 10.5, 30.0], "elements": "Si Si O O Si O O Si O Si Si Si O O O O Si Si O O O O Si O O O O O Si O Si O O O O O Si O Si O Si O O O O O O O O O Si O Si Si Si Si O Si O O O O O Si Si O O O O O O Si O O O O O O Hf O O O O O Hf O O Hf O Hf O O Hf O O O Hf Hf O Hf Hf O O Hf O O O O Hf Hf O Hf Hf Hf O O O O Hf O O O O O O O Hf O Hf Hf O O Hf O O O O Hf Hf Hf O Hf O O Tm O Mo Mo O O O O O Mo O Mo Tm O O O O O O O Tm O O O O Tm", "tags": "10011110111001011101001010100101101010011100011111101000111000010011101011221221211222222111112112122221121222212121111222111111212221212121112211111111111111111111111111", "positions_angstrom": [[7.164, 4.387, 13.004], [10.06, 7.42, 6.306], [2.42, 7.739, 7.444], [3.739, 7.962, 9.68], [6.215, 5.634, 15.622], [0.619, 3.518, 9.408], [6.246, 5.692, 9.989], [6.4, 3.985, 6.852], [5.479, 10.14, 10.443], [2.5, 1.608, 11.988], [8.303, 2.39, 11.379], [7.18, 6.887, 6.0], [9.618, 8.591, 7.358], [4.078, 1.128, 12.112], [2.889, 2.609, 8.368], [0.656, 9.298, 9.811], [0.536, 3.502, 11.018], [7.553, 4.848, 9.521], [6.654, 5.325, 5.91], [0.062, 4.942, 11.57], [2.307, 5.9, 5.649], [6.117, 7.909, 5.269], [5.062, 5.197, 10.978], [0.992, 3.598, 6.842], [4.141, 4.256, 10.03], [8.722, 7.001, 5.44], [9.7, 7.523, 11.402], [6.251, 1.048, 8.416], [8.091, 9.01, 7.722], [5.715, 4.431, 12.242], [3.432, 8.661, 8.294], [1.997, 0.798, 10.655], [1.968, 1.364, 13.532], [0.709, 1.144, 8.29], [7.724, 3.509, 10.389], [4.889, 4.062, 7.422], [9.322, 5.966, 11.328], [2.571, 5.163, 8.123], [4.986, 8.916, 5.894], [1.741, 7.386, 11.303], [1.515, 0.082, 9.27], [0.584, 9.441, 12.498], [0.806, 8.001, 5.402], [0.138, 6.085, 7.067], [6.625, 2.439, 6.271], [0.231, 9.741, 18.438], [7.652, 1.019, 10.843], [8.126, 5.559, 12.373], [9.924, 2.359, 11.398], [8.832, 5.771, 9.786], [3.304, 7.668, 11.179], [2.778, 10.134, 8.287], [0.498, 8.478, 11.246], [1.266, 2.675, 8.177], [3.678, 4.028, 8.488], [6.469, 0.862, 6.791], [4.231, 6.433, 11.652], [4.839, 10.18, 11.921], [4.764, 6.163, 15.052], [7.447, 4.266, 8.052], [7.717, 10.283, 6.735], [4.834, 8.659, 7.5], [3.55, 8.438, 5.207], [6.802, 0.212, 9.721], [1.484, 5.181, 6.897], [7.299, 7.582, 7.485], [1.987, 3.125, 11.668], [7.78, 9.517, 9.219], [7.817, 2.904, 12.84], [5.354, 0.035, 5.866], [3.554, 9.089, 11.991], [2.321, 7.546, 5.83], [3.611, 1.985, 16.102], [8.04, 9.486, 18.854], [3.675, 4.652, 24.713], [6.12, 8.146, 24.76], [7.708, 1.029, 21.066], [6.44, 6.395, 22.948], [7.557, 1.147, 23.228], [8.011, 6.66, 19.147], [3.719, 6.391, 22.752], [5.312, 3.221, 19.337], [2.445, 8.104, 21.112], [8.974, 9.894, 22.751], [7.557, 4.646, 23.234], [8.928, 8.147, 24.709], [3.674, 1.147, 24.703], [2.308, 8.144, 23.23], [6.115, 1.142, 24.753], [1.447, 4.816, 19.072], [0.719, 4.377, 17.228], [10.196, 1.106, 20.436], [9.164, 9.918, 20.542], [4.928, 8.217, 21.002], [8.921, 1.149, 24.705], [3.958, 10.072, 15.095], [1.441, 8.174, 19.346], [10.222, 6.394, 24.337], [10.364, 8.288, 20.667], [2.308, 4.646, 23.234], [4.973, 9.892, 24.332], [6.439, 2.897, 22.946], [1.194, 9.895, 22.95], [4.392, 3.333, 17.43], [1.989, 4.87, 14.044], [6.119, 4.642, 24.764], [5.587, 9.988, 19.371], [8.967, 2.9, 22.752], [4.971, 6.393, 24.34], [2.305, 1.146, 23.233], [3.718, 2.902, 22.754], [9.273, 6.429, 20.582], [7.56, 8.144, 23.234], [3.623, 2.746, 20.645], [1.189, 6.394, 22.943], [1.064, 9.406, 15.717], [8.937, 10.267, 16.308], [7.863, 8.158, 21.171], [9.187, 2.774, 20.654], [8.926, 4.652, 24.71], [3.721, 9.892, 22.748], [1.188, 2.895, 22.943], [2.537, 1.163, 21.076], [5.007, 1.301, 20.889], [5.703, 1.601, 17.387], [2.75, 4.657, 21.02], [6.435, 8.053, 19.656], [6.89, 4.613, 14.572], [10.22, 9.894, 24.339], [3.859, 6.506, 20.697], [0.87, 8.142, 24.76], [0.864, 1.146, 24.762], [4.97, 2.895, 24.339], [1.569, 6.628, 16.202], [0.868, 4.642, 24.76], [7.971, 4.685, 21.038], [3.677, 8.145, 24.702], [3.91, 9.974, 20.585], [10.219, 2.895, 24.337], [7.74, 8.538, 16.945], [5.525, 6.055, 19.821], [6.408, 1.328, 19.461], [6.444, 9.893, 22.94], [8.967, 6.397, 22.752], [1.856, 2.945, 15.328], [7.96, 2.702, 19.089], [9.932, 5.685, 16.604], [5.209, 0.758, 15.74], [5.811, 9.587, 13.025], [2.837, 9.53, 18.992], [3.212, 4.51, 16.247], [5.855, 4.766, 16.976], [2.684, 6.478, 19.037], [0.112, 10.408, 16.783], [6.398, 9.826, 15.881], [2.763, 6.027, 15.096], [7.023, 4.729, 18.951], [8.507, 4.906, 17.235], [10.48, 4.319, 20.337], [9.468, 7.476, 16.723], [2.822, 3.246, 18.745], [3.062, 7.649, 14.221], [5.819, 1.694, 14.501], [0.633, 1.58, 16.5], [5.273, 8.334, 14.615], [6.092, 7.875, 17.722], [6.995, 7.075, 15.491], [0.176, 6.448, 18.942], [9.898, 5.29, 14.959], [2.091, 9.634, 13.871]]}, "notes_on_the_results": {"known_limit": "Where our DFT code holds a lanthanide's 4f shell in the core, it uses pslibrary's PAW files with an added f projector. That projector was set by agreement with VASP, so a repeat in VASP isn't wholly independent. "}, "run_times": ["melt and quench of 2 cells with the learned potential PET-MAD, 64 runs (170 atoms): 2,460 to 6,256 s each on 4 vCPUs (AMD EPYC, Intel Xeon).", "r²SCAN relaxation in our DFT code, 127 runs (170 atoms): 142 to 1,276 s each on 16 vCPUs (AMD EPYC, Intel Xeon).", "HSE06 single point in our DFT code, 4 runs (170 atoms): 620 to 1,234 s each on 16 vCPUs (AMD EPYC, Intel Xeon)."]}